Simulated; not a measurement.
{"formula": "RhAl", "space_group": "Pm-3m", "property": "relaxed structure and ground state", "method": {"name": "vdW-DF3-opt2", "program": "VASP 6.6.1", "in_general": "The crystal is relaxed with density functional theory in VASP, a plane-wave PAW code, using vdW-DF3-opt2, a nonlocal van der Waals functional, with spin. DFT starts from a learned potential's guess (PET-MAD or PET-OMat) where that lies near the starting structure, and from the starting structure too where the guess goes far. A few collinear magnetic orders are tried wherever a moment survives, and the relaxation keeps the starting symmetry unless such an order lowers it. All this is at 0 K, for perfectly ordered crystals, without zero-point energy, spin–orbit coupling or a Hubbard U. VASP gives the energies, forces and stresses, and our own optimiser moves the atoms and the cell, with the stress corrected for the finite cutoff."}, "values": {"volume_Å3_per_atom": 13.3, "density_g_per_cm3": 8.11, "formation_energy_eV_per_atom": -1.077, "band_gap_eV": 0.0, "magnetic_order": "none"}, "structure": {"cell": {"a": 2.985}, "sites": [["Rh", "1a", 0, 0, 0], ["Al", "1b", 0.5, 0.5, 0.5]], "relaxed_in": "vdW-DF3-opt2", "starting_structure": "a calculated one from the Materials Project", "before_relaxation": {"space_group": "Pm-3m", "cell": {"a": 2.977}, "sites": [["Rh", "1a", 0, 0, 0], ["Al", "1b", 0.5, 0.5, 0.5]]}}, "notes_on_the_results": {"notes": ["Relaxed RhAl: space group Pm-3m, 2 atoms in the primitive cell, 13.30 Å³ per atom, 8.11 g/cm³", "Neighbours: Rh has 8 Al at 2.59 Å and 6 Rh at 2.98 Å. Al has 8 Rh at 2.59 Å and 6 Al at 2.98 Å.", "Formation energy: −1.077 eV per atom, from fcc Rh (space group Fm-3m) and fcc Al (space group Fm-3m).", "Magnetism: no moments. No lower state came from starting with parallel spins.", "Band gap (vdW-DF3-opt2): none, so it is a metal. The density of states at the Fermi level, averaged over about 0.1 eV, is 0.24 per eV per atom."]}, "run_times": {"this_calculation": ["VASP, vdW-DF3-opt2 single point, 3 runs (2 atoms, light settings): from 17 s (256 k-points, spin-polarised) to 21 s (1,458 k-points, spin-polarised) on 16 vCPUs (AMD EPYC), summing to 57 s.", "The learned potential PET-OMat, finite-difference Hessian to precondition DFT's relaxation, 2 runs (2 atoms): 9 s each on 4 vCPUs (AMD EPYC).", "VASP, vdW-DF3-opt2 relaxation, 2 runs (2 atoms, 3 steps): 31 s (13×13×13 k-mesh) and 44 s (4,394 k-points) on 16 vCPUs (Intel Xeon).", "VASP, vdW-DF3-opt2 single point with band energies (2 atoms, 13×13×13 k-mesh, bands at 146 k-points): 18 s on 16 vCPUs (Intel Xeon).", "Together these used 41 vCPU-minutes."]}}